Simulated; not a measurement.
{"formula": "Rb2KAlCl6", "space_group": "Fm-3m", "property": "refractive index and optical absorption", "method": {"name": "r²SCAN+rVV10 by independent particles, moved to HSE06's gap, without excitons, local fields, phonons or spin–orbit coupling", "program": "dft", "known_error": "In our tests on 54 crystals with direct gaps over 1.2 eV, it missed the refractive index measured below the gap by 3% on average, while Abbe numbers were about a quarter too high, and absorption near the edge was often only half the measured."}, "notes": ["The onsets rest on HSE06's gap, which is too narrow in such halides, and leave out excitons, which lower a real edge and so take back part of that error. In our tests on five, that gap lay from 1.5 eV under the measured edge of absorption to 0.3 above it.", "The remaining notes are on the crystal's structure and ground state.", "The gap of a halide in r²SCAN+rVV10 is typically 25 to 35% too narrow, by our tests."], "values": {"refractive_index_at_long_wavelengths": 1.63, "electronic_permittivity": 2.67, "refractive_index_at_589_nm": 1.65, "abbe_number": 51, "onset_of_direct_absorption_at_1_per_μm_eV": 6.71, "onset_above_band_gap_eV": 0.51, "onset_of_direct_absorption_at_10_per_μm_eV": 7.34, "direct_absorption_at_589_nm_per_μm": 0, "efficiency_of_an_ideal_solar_cell_0.5_μm_thick_by_direct_absorption_percent": 0.0}, "structure": {"cell": {"a": 10.422}, "sites": [["Rb", "8c", 0.25, 0.25, 0.25], ["K", "4a", 0, 0, 0], ["Al", "4b", 0.5, 0.5, 0.5], ["Cl", "24e", 0.2774, 0, 0]], "relaxed_in": "r²SCAN+rVV10", "starting_structure": "a calculated one from the Alexandria database"}, "ground_state": {"method": "r²SCAN+rVV10", "program": "dft", "energy_above_hull_meV_per_atom": 24, "magnetic_order": "none"}, "notes_on_the_results": {"notes": ["Every transition is moved up by 0.68 eV, which makes the least direct gap 6.19 eV, as in HSE06. That is also its band gap.", "The transition across r²SCAN+rVV10's least direct gap, at Γ, is forbidden or nearly so: its Kane energy 2|p|²/m is under 0.01 eV. The first transition at that point whose mean Kane energy is 1 eV or more lies 0.51 eV higher.", "Direct absorption that is under 1 per μm, but can still matter in a thick piece, begins at the least direct gap of 6.19 eV.", "Up to 13 eV, the mean ε₂, smoothed by 0.1 eV, has peaks of 1.1 at 7.8 eV, 6.2 at 10.1 eV, 3.6 at 11.4 eV and 3.7 at 12.1 eV."]}, "run_times": {"this_property": ["HSE06 single point with band energies (10 atoms, 16 k-points, bands at 2 k-points): 6 s on 16 vCPUs (Intel Xeon).", "r²SCAN+rVV10 single point with independent-particle optics (10 atoms, 4×4×4 k-mesh, 91 bands, k·p interpolation between the k-points): 32 s on 4 vCPUs (Intel Xeon).", "r²SCAN+rVV10 single point with independent-particle optics (10 atoms, 4×4×4 k-mesh, 1 k-point for the optics, 32 empty bands): 24 s on 4 vCPUs (Intel Xeon).", "Together these used 5.3 vCPU-minutes."]}}